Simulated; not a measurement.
{"formula": "Fe3Al2B2", "space_group": "Cmmm", "property": "magnetic moments under pressure", "method": {"name": "r²SCAN, from cells of slightly less and more volume with the shape and atoms relaxed, at 0 K", "program": "dft", "known_error": "In our tests of r²SCAN on three strongly magnetic metals, the net moment's fall with pressure was within 12% of the measured one in two of them, but three times too small in YFe₂, and in 29 crystals whose d ln m/d ln V was 1 or more, another meta-GGA found no magnetic order in half, and typically differed by a factor of two in the rest."}, "notes": ["The remaining notes are on the crystal's structure and ground state.", "r²SCAN puts the magnetic metals Cr, Fe and Co too low in energy beside many of their compounds, so one that has been made can seem unstable, most of all where that element is among its competing phases.", "r²SCAN can give a metal moments that are too large, or that the real one lacks, and can choose the wrong order."], "caution": "The crystal's structure or ground state is in some doubt; see the notes after the results.", "values": {"log_moment_slope_with_log_volume": 1.75, "hydrostatic_bulk_modulus_GPa": 169}, "structure": {"cell": {"a": 2.891, "b": 17.133, "c": 2.828}, "sites": [["Fe", "2a", 0, 0, 0], ["Fe", "4i", 0, 0.1844, 0], ["Al", "4j", 0, 0.4146, 0.5], ["B", "4j", 0, 0.2789, 0.5]], "relaxed_in": "r²SCAN", "starting_structure": "a calculated one, made by putting other elements into a structure from the Materials Project or the Crystallography Open Database and relaxing it with the learned potential PET-OMat"}, "ground_state": {"method": "r²SCAN", "program": "dft", "energy_above_hull_meV_per_atom": 29, "magnetic_order": "antiferromagnetic", "kind_of_order_is_decided_in_this_method": false}, "notes_on_the_results": {"notes": ["With 2% less and more volume (steps of 0.02 in ln V), and the shape and atoms relaxed, in the same magnetic order, the pressure changes by +3.52 and −3.25 GPa, which is a bulk modulus of 169 GPa. Each 1% of volume changes a by 0.26%, b by 0.48% and c by 0.25%.", "The integral of the spin density's size, which is 0.84 μB per atom, changes by −3.60% when squeezed and by +3.40% when stretched, so d ln m/d ln V is 1.75.", "The remaining notes are on the crystal's structure and ground state.", "Another structure of this formula, one from OQMD in space group P2/m, lies 23 meV per atom below the crystal.", "The magnetic order is undecided, since the lowest states are too close to rank with confidence."]}, "run_times": {"this_property": ["r²SCAN relaxation in a fixed cell, 6 runs (14 atoms, 864 k-points, spin-polarised): from 20 s (2 steps) to 41 s (4 steps) on 16 vCPUs, summing to 3.0 min."]}}